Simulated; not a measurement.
{"formula": "CaMg6Ga2", "space_group": "P4/mmm", "property": "Bader charges", "method": {"name": "r²SCAN, with Bader's analysis of the density", "program": "our DFT code", "known_error": "In our tests on over 100 crystals, our DFT code's and VASP's mean charges of an element differed by 0.01 e in the median, and by about 0.3 e at most, in perchlorates, where our DFT code's match a calculation with all the electrons."}, "notes": ["Sites are numbered by element in the order of the structure's list, and are given only where an element's atoms differ by 0.05 e or more.", "A Bader charge is not an oxidation state: in a salt it's usually smaller, and in an alloy it also counts how the atoms share the space.", "Our own script averages the atoms' charges, and gives any maximum of the density on a bond between two like atoms of a non-metal or metalloid to those atoms.", "Electrons between the atoms, as in an electride, count as an atom's unless the density has a maximum there."], "structure": {"cell": {"a": 4.454, "c": 10.294}, "sites": [["Ca", "1a", 0, 0, 0], ["Mg", "1b", 0, 0, 0.5], ["Mg", "1d", 0.5, 0.5, 0.5], ["Mg", "4i", 0, 0.5, 0.2772], ["Ga", "2h", 0.5, 0.5, 0.1189]], "relaxed_in": "r²SCAN", "starting_structure": "a calculated one from the Alexandria database"}, "values": {"mean_charges_e": {"Ca": 1.4, "Mg": 0.55, "Ga": -2.36}, "charges_of_unlike_sites_e": {"Mg1": -0.83, "Mg2": -0.18, "Mg3": 1.08}, "mean_basin_volumes_Å3": {"Ca": 16.0, "Mg": 17.2, "Ga": 42.6}}, "ground_state": {"method": "r²SCAN", "program": "our DFT code", "energy_above_hull_meV_per_atom": 8, "magnetic_order": "none"}, "run_times": {"this_property": ["Our DFT code, r²SCAN single point with Bader charges (9 atoms, 432 k-points): 24 s on 4 vCPUs (AMD EPYC)."]}}